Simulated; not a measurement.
{"formula": "Ba8IrPtAu2", "space_group": "P2/m", "property": "Bader charges", "method": {"name": "r²SCAN, with Bader's analysis of the density", "program": "our DFT code", "known_error": "In our tests on over 100 crystals, our DFT code's and VASP's mean charges of an element differed by 0.01 e in the median, and by about 0.3 e at most, in perchlorates, where our DFT code's match a calculation with all the electrons."}, "notes": ["A Bader charge is not an oxidation state: in a salt it's usually smaller, and in an alloy it also counts how the atoms share the space.", "Our own script averages the atoms' charges, and gives any maximum of the density on a bond between two like atoms of a non-metal or metalloid to those atoms.", "Electrons between the atoms, as in an electride, count as an atom's unless the density has a maximum there.", "The values leave out spin–orbit coupling."], "structure": {"cell": {"a": 7.589, "b": 9.416, "c": 7.656, "beta": 90.67}, "sites": [["Ba", "2m", 0.2726, 0, 0.2946], ["Ba", "2n", 0.2804, 0.5, 0.3019], ["Ba", "4o", 0.2005, 0.2432, 0.8195], ["Ir", "1a", 0, 0, 0], ["Pt", "1b", 0, 0.5, 0], ["Au", "2l", 0.5, 0.2483, 0.5]], "relaxed_in": "r²SCAN", "starting_structure": "a calculated one from the Alexandria database"}, "values": {"mean_charges_e": {"Ba": 0.93, "Ir": -2.16, "Pt": -1.91, "Au": -1.67}, "mean_basin_volumes_Å3": {"Ba": 42.6, "Ir": 49.1, "Pt": 49.3, "Au": 54.0}}, "ground_state": {"method": "r²SCAN", "program": "our DFT code", "energy_above_hull_meV_per_atom": 0, "magnetic_order": "none"}, "run_times": {"this_property": ["Our DFT code, r²SCAN single point with Bader charges (12 atoms, 160 k-points): 22 s on 16 vCPUs (AMD EPYC)."]}}